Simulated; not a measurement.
{"formula": "La6CuAu", "space_group": "I4/mmm", "property": "Mössbauer parameters", "of": {"nucleus": "197Au"}, "method": {"name": "r²SCAN", "program": "dft", "known_error": "Those of linear gold(I) were 11 to 38% too small, and those of square-planar gold(III) up to 1.9 mm/s off, most of all where the measured one is near zero. These runs use the DFT code's usual PAW data, as the ground state did."}, "notes": ["The hyperfine field rests on the calculated magnetic order, leaves out its orbital and dipolar parts, which can be as large, and isn't given as a value. It has hardly been tested at this nucleus, and may be several times off.", "Spin–orbit coupling is left out, which can move the gradients at and beside Au. In our tests it moved some heavy elements' by next to nothing, and Bi's in Bi₂Se₃ by over half.", "The gradients are those of the magnetic state, whose order, uneven filling of the orbitals or slight distortion can give a site a gradient or an asymmetry that the structure's symmetry forbids.", "The line was fitted to shifts from −1.47 to +2.45 mm/s, so one outside that range may be further off.", "The remaining notes are on the crystal's structure and ground state.", "r²SCAN can give a metal moments that are too large, or that the real one lacks, and can choose the wrong order."], "values": {"sites": {"Au": {"isomer_shift_mm_per_s": null, "quadrupole_splitting_mm_per_s": -0.62, "Vzz_1e21_V_per_m2": -5.82, "asymmetry": 0, "Vzz_axis": "along c", "contact_hyperfine_field_T": null}}}, "structure": {"cell": {"a": 5.359, "c": 17.744}, "sites": [["La", "4e", 0, 0, 0.2491], ["La", "8g", 0, 0.5, 0.1002], ["Cu", "2a", 0, 0, 0], ["Au", "2b", 0, 0, 0.5]], "relaxed_in": "r²SCAN", "starting_structure": "a calculated one from the Alexandria database"}, "ground_state": {"method": "r²SCAN", "program": "dft", "energy_above_hull_meV_per_atom": null, "magnetic_order": "antiferromagnetic"}, "notes_on_the_results": {"notes": ["The parameters are for atoms at rest. Velocities are for the γ ray of 77.3 keV. The splitting has the sign of eQVzz, for the ground level's tabulated quadrupole moment Q of +547 mb (Stone, IAEA, INDC(NDS)-0833, 2021).", "At Au the isomer shift comes out as +6.86 mm/s.", "At Au the calculation gives a contact hyperfine field of zero.", "By Löwdin's projections in the DFT code, Au's d orbitals hold 9.56 electrons, and dxy + dx²−y² − (dxz + dyz)/2 − dz² is 0.00, with z along the axis of Vzz. These counts move charge from anions to cations, so they compare only between sites with like neighbours, and to about 0.03 electron. A positive imbalance makes Vzz more positive, but uneven p orbitals, which aren't counted, often outweigh it.", "The isomer shift is against a source in Pt, from the density at the nucleus by a straight line that is fitted to the measured shifts of 12 sites. It misses those by nearly a fifth of their range, so the shift isn't given as a value.", "The remaining notes are on the crystal's structure and ground state.", "We don't give the energy above the hull, which is in doubt."]}, "run_times": {"this_property": ["r²SCAN single point with electric field gradients (8 atoms, 1,728 k-points, spin-polarised): 4.5 min on 16 vCPUs (Intel Xeon).", "r²SCAN single point with electric field gradients on a coarser k-mesh as a check (8 atoms, 800 k-points, spin-polarised): 4.6 min on 4 vCPUs (Intel Xeon).", "r²SCAN single point, 2 runs (8 atoms, 392 k-points, spin-polarised): 4.7 to 5.5 min each on 4 vCPUs (Intel Xeon).", "Together these used 2.2 vCPU-hours."]}}